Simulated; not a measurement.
{"formula": "Ba2MgIn", "space_group": "Cmcm", "property": "magnetic ground state among collinear orders", "method": {"name": "r²SCAN", "program": "dft", "known_error": "On metals with no moment on V to Ni or in an f shell in our tests, it told rightly whether a magnet has a net moment or is an antiferromagnet in 4 of 7, gave moments to 7 of 18 that have no magnetic order, and made weak magnets' moments several times too large. Its competing phases and elements may have used any of our builds. Put on one zero, their energies agreed within 0.13 meV per atom in nine of ten, but about one magnetic run in fifty ended in another state."}, "notes": ["The moments are spins alone, and a site's is that within a sphere whose radius is about 0.4 of its atom's shortest bond.", "The polarisation is averaged over about 0.1 eV."], "caution": "Some of these results are doubtful; see the notes after them.", "values": {"magnetic_order": "ferromagnetic", "kind_of_order_is_decided_in_this_method": true, "net_moment_μB_per_formula_unit": 0.56, "magnetisation_T": 0.043, "site_moments_μB": {"Ba": 0.08}, "spin_polarisation_at_fermi_level_percent": 30, "list_of_orders": [{"order": "parallel spins", "energy_meV_per_magnetic_atom": 0}, {"order": "no moments", "energy_meV_per_magnetic_atom": 9.3}]}, "structure": {"cell": {"a": 10.854, "b": 8.944, "c": 6.377}, "sites": [["Ba", "8g", 0.173, 0.358, 0.25], ["Mg", "4a", 0, 0, 0], ["In", "4c", 0, 0.718, 0.25]], "relaxed_in": "r²SCAN", "starting_structure": "a calculated one from the Alexandria database"}, "ground_state": {"method": "r²SCAN", "program": "dft", "energy_above_hull_meV_per_atom": 0}, "notes_on_the_results": {"notes": ["By their coarse meshes of k-points, the list's energies can be several meV off.", "DFT often gives a metal weak moments that the real one lacks, so this one's may not be real.", "This is the lowest state found from seven collinear starts. The list's distances and energies, per Ba, are from rougher runs with fewer k-points, on the structure relaxed from parallel spins. With the two compared states relaxed and with the full k-points, the best other state lies 9.4 meV per Ba higher. Most of the moment lies outside the spheres of the atoms that count as magnetic, so these energies aren't couplings between those atoms' spins."]}}